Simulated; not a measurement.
{"formula": "AlN", "space_group": "P6_3mc", "property": "point defect", "of": {"defect": "Ti on Al's site"}, "method": {"name": "DD-RSH-CAM supercell at one k-point, with the atoms relaxed from where r²SCAN left them after a search in PBEsol, and corrected for its size, with r²SCAN's changes of energy in a larger supercell of 156 atoms", "program": "Our DFT code for the hybrid's energies, with VASP 6.6.1 for the search and the defect's orbitals, our DFT code for the band gap and the permittivities, and pydefect 0.10.1 for the correction", "known_error": "Seventeen donors' levels were 0.19 eV from measured ones on average, but the six deeper than 0.1 eV were 0.4 off and the worst 1.7; those tests had no larger supercell and no relaxation in the hybrid. Those checks against measurement, and any on this hybrid's levels in the notes, took its energies from VASP, and weren't repeated with our DFT code's, which are used here."}, "notes": ["Charges from +1 to −3 were calculated, in a supercell of 64 atoms whose images lie 9.6 Å apart. There, at one mean-value k-point, away from Γ, VASP relaxed 20 defect structures with PBEsol, and then, with r²SCAN, the best at each charge that the defect held. A relaxation stops, often at its first step in the second functional, once it is predicted to gain under 4 meV more in the first or 8 meV in the second, and that gain is counted. One that runs out of steps may have up to 50 meV left. The size correction (after Kumagai and Oba) uses a static permittivity of 7.7 to 9.1 by axis.", "Where Ti has a partly filled d or f shell, its levels are less sure, since its starting structures and spins are r²SCAN's, and a hybrid too can misplace such a shell.", "Each charge's spin was chosen in PBEsol, at a k-point that splits degenerate levels, so a higher one may be the true one. Only the nearest neighbours are listed, so longer bonds may be left out.", "The remaining notes are on the crystal's structure and ground state.", "The gap in r²SCAN is typically 20 to 30% too narrow, by our tests."], "caution": "The crystal's structure or ground state is in some doubt; see the notes after the results.", "structure": {"cell": {"a": 3.107, "c": 4.979}, "sites": [["Al", "2b", "1/3", "2/3", 0], ["N", "2b", "1/3", "2/3", 0.3816]], "relaxed_in": "r²SCAN", "starting_structure": "a measured one from the Crystallography Open Database"}, "values": {"host_band_gap_eV": 6.47, "stable_charges": [1, 0, -1], "transition_levels": [{"charges": "+1/0", "above_valence_band_eV": 3.94, "below_conduction_band_eV": 2.53}, {"charges": "0/-1", "above_valence_band_eV": 5.53, "below_conduction_band_eV": 0.94}], "capture_of_a_carrier": {"charge_before": 0, "captures": "hole", "zero_phonon_line_eV": 3.94, "relaxation_energy_eV": 0.92, "mean_phonon_energy_meV": 89, "huang_rhys_factor": 10.4, "classical_barrier_to_nonradiative_capture_eV": 2.47, "emission_peak_if_radiative_eV": 3.02, "emission_width_at_300_K_eV": 0.7}}, "ground_state": {"method": "r²SCAN", "program": "our DFT code", "energy_above_hull_meV_per_atom": 0, "magnetic_order": "none"}, "notes_on_the_results": {"notes": ["VASP then relaxed the perfect cell and five of the defect's structures in DD-RSH-CAM, on the same lattice. The perfect cell's atoms hardly moved. The valence-band top is the perfect cell's highest level, moved by r²SCAN's step from its k-point to the true top, and the gap of 6.5 eV is DD-RSH-CAM's by our DFT code. DD-RSH-CAM's share of exact exchange falls from 100% at short range to 24% at long range, which is the inverse of the crystal's electronic permittivity, and is half way between at 0.3 Å. Our DFT code then relaxed each of VASP's DD-RSH-CAM supercells further, with its own PAW files, starting from VASP's spins, and sought no other spin. The hybrid's structures, energies and forces, the potentials for its size corrections and the perfect cell's moves, gain and levels are all our DFT code's. VASP's runs give only the shapes and heights of the defect's orbitals, which decide whether a state counts, and the atoms' shares of the spin.", "With r²SCAN, VASP also relaxed the states that are stable or nearly so in a larger supercell, of 156 atoms whose images lie 12.3 Å apart, and corrected them likewise. That changed their energies by −0.01 eV at +1, +0.01 eV at 0 and −0.01 eV at −1. DD-RSH-CAM wasn't run in that cell, and its energies at those charges are given the same changes.", "As the Fermi level rises through the gap, the defect's charge goes from +1 to 0, then −1. (+1/0) lies 3.94 eV above the valence-band top and 2.53 eV below the conduction-band bottom. (0/−1) lies 5.53 eV above the valence-band top and 0.94 eV below the conduction-band bottom.", "Counting from the valence-band top, the study from r²SCAN's energies, in HSE06's gap of 5.6 eV, has (+1/0) at 3.90 eV; (0/−1) at 5.02 eV. That puts (+1/0) 1.70 eV and (0/−1) 0.58 eV below HSE06's conduction-band bottom.", "At a charge of +1, it has 4 N at 1.91 Å, where Al had 4 N at 1.89 Å. At a charge of 0, with one unpaired electron and 97% of the atoms' spin on one Ti, it has 4 N at 1.97 to 2.06 Å, where Al had 4 N at 1.89 Å. At a charge of −1, with two unpaired electrons and 98% of the atoms' spin on one Ti, it has 4 N at 2.09 to 2.18 Å, where Al had 4 N at 1.89 Å.", "At a charge of 0 the defect can capture a hole from the valence-band top, which frees 3.94 eV. The atoms then move, by 1.0 amu^½ Å in mass-weighted distance, and give 0.92 eV to phonons, so the emission peaks at 3.02 eV. Of that relaxation, 0.26 eV is the correction for the cell's size, mostly for the ions' polarisation beyond it. The motion and its forces are only those within the cell. By the forces that set off that motion, the phonons' mean energy is 89 meV, and so the Huang–Rhys factor is 10. That makes the band 0.67 eV wide at half its height in the cold, and 0.70 eV at 300 K. The two states' parabolas cross 2.5 eV up, which is the classical barrier to capture without light. Any error in DD-RSH-CAM's gap passes into these energies. Stiff modes rule the phonons' mean energy, so the Huang–Rhys factor is a lower bound. This hybrid's light wasn't checked against measurement.", "The remaining notes are on the crystal's structure and ground state.", "Only estimates put some other structures of this formula higher, so one may still be lower. They rest partly on a stored DFT result in our DFT code's r²SCAN, and partly on structures that a learned potential relaxed, and DFT didn't."]}, "run_times": {"this_property": ["Our DFT code, r²SCAN DFPT permittivity and Born charges with their ground state (4 atoms, 320 k-points, 320-point k-mesh for the density and further k-points of its own for the field's response): 12 s on 4 vCPUs (Intel Xeon).", "Our DFT code, RPA@r²SCAN dielectric matrix at one q-point with its ground state (4 atoms, 18 k-points, 374 empty bands, 150 eV screening cutoff): 3 s on 4 vCPUs (AMD EPYC).", "Our DFT code, DD-RSH-CAM single point (4 atoms, 144 k-points): 3 s on 16 vCPUs (AMD EPYC).", "Our DFT code, r²SCAN single point (4 atoms, 320 k-points): 4 s on 4 vCPUs (AMD EPYC).", "Our DFT code, HSE06 single point (4 atoms, 144 k-points): 3 s on 16 vCPUs (AMD EPYC).", "Our DFT code, r²SCAN single point with band energies (4 atoms, 600 k-points, bands at 4 k-points): 4 s on 4 vCPUs (AMD EPYC).", "Our DFT code, r²SCAN DFPT Γ-point phonons, permittivity and Born charges with their ground state (4 atoms, 320 k-points, 320-point k-mesh for the density and further k-points of its own for the field's response): 8 s on 4 vCPUs (Intel Xeon).", "pydefect, finite-size charge corrections, 33 runs: 2 to 3 s each on 4 vCPUs, summing to 73 s.", "Our DFT code, DD-RSH-CAM single point of a supercell, 2 runs (64 atoms, 1 k-point): 58 to 80 s each on 4 vCPUs (Intel Xeon).", "Our DFT code, DD-RSH-CAM further relaxation of a supercell's atoms, 6 runs (64 atoms, 1 k-point): from 40 s (1 step) to 17 min (spin-polarised, 3 steps) on 4 vCPUs (Intel Xeon), summing to 45 min.", "Its runs, timed or not, include those on the perfect crystal, and the semilocal search for the defect's structures."]}}